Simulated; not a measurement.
{"formula": "NdRh3B", "space_group": "Pm-3m", "property": "plasma frequency and Fermi velocity", "method": {"name": "r²SCAN", "program": "Our DFT code and BoltzTraP2 26.3.1", "known_error": "In our tests on 28 metals, its plasma frequencies missed the measured ones by 13% in the median and were mostly too high, most of all in the magnets Fe and FeSn, at 1.7 and 2.6 times the measured."}, "notes": ["BoltzTraP2 interpolated the bands from 650 irreducible k-points. The sums over the Fermi surface are at 300 K, without spin–orbit coupling. The plasma frequency is Drude's, unscreened. All electrons are taken to have one mean free path λ, which isn't calculated. Correlations that make electrons heavier are left out.", "These are the figures of the magnetic order that is given, and can change much with that order.", "The remaining notes are on the crystal's structure and ground state.", "Nd is calculated as trivalent, with its 4f electrons held in the core, so their moment and levels are left out. Its PAW file is pslibrary's, regenerated with an added f projector that was set by agreement with VASP."], "caution": "The crystal's structure or ground state is in some doubt; see the notes after the results.", "structure": {"cell": {"a": 4.23}, "sites": [["Nd", "1a", 0, 0, 0], ["Rh", "3c", 0, 0.5, 0.5], ["B", "1b", 0.5, 0.5, 0.5]], "relaxed_in": "r²SCAN", "starting_structure": "a measured one from the Crystallography Open Database"}, "values": {"plasma_frequency_eV": 3.7, "rms_fermi_velocity_1e5_m_per_s": 3.81, "resistivity_times_mean_free_path_1e-16_ohm_m2": 16.6, "spin_polarisation_of_current_percent": -31}, "ground_state": {"method": "r²SCAN", "program": "our DFT code", "energy_above_hull_meV_per_atom": 0, "magnetic_order_without_4f_moments": "ferromagnetic", "kind_of_order_is_decided_in_this_method": false}, "notes_on_the_results": {"notes": ["The mean plasma frequency is 2.18 eV for the majority spin and 2.99 eV for the minority spin, which add in squares. In these sums the two spins have 0.23 and 0.32 states per eV and atom, with root-mean-square velocities of 3.46 and 4.05 × 10⁵ m/s. With one relaxation time, the current's spin polarisation is 31%, in favour of the minority spin.", "The remaining notes are on the crystal's structure and ground state.", "The magnetic order is undecided, since the lowest states are too close to rank with confidence. DFT often gives a metal weak moments, outside its 4f shells, that the real one lacks, so this one's may not be real."]}, "run_times": {"this_property": ["Our DFT code, r²SCAN single point with band energies, 2 runs (5 atoms, 1,372 k-points, spin-polarised): 11 s (bands at 56 k-points) and 14 s (bands at 110 k-points) on 4 vCPUs (AMD EPYC).", "Our DFT code, r²SCAN single point with band energies, 5 runs (5 atoms, 1,372 k-points, spin-polarised): from 9 s (bands at 280 k-points) to 14 s (bands at 320 k-points) on 16 vCPUs (AMD EPYC), summing to 55 s.", "BoltzTraP2, band interpolation and Boltzmann transport, 4 runs (5 atoms, 12 bands): from 12 s (56 irreducible k-points) to 32 s (650 irreducible k-points) on 4 vCPUs (AMD EPYC), summing to 75 s.", "Together these used 21 vCPU-minutes."]}}